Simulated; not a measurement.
{"formula": "K4ZnO3", "space_group": "P-1", "property": "Bader charges", "method": {"name": "r²SCAN, with Bader's analysis of the density", "program": "our DFT code", "known_error": "In our tests on over 100 crystals, our DFT code's and VASP's mean charges of an element differed by 0.01 e in the median, and by about 0.3 e at most, in perchlorates, where our DFT code's match a calculation with all the electrons."}, "notes": ["A Bader charge is not an oxidation state: in a salt it's usually smaller, and in an alloy it also counts how the atoms share the space.", "Our own script averages the atoms' charges, and gives any maximum of the density on a bond between two like atoms of a non-metal or metalloid to those atoms.", "The remaining notes are on the crystal's structure and ground state.", "The gap of an oxide of Zn, Cd, In or tetravalent Sn in r²SCAN is often half the real one."], "values": {"mean_charges_e": {"K": 0.8, "Zn": 1.02, "O": -1.4}, "mean_basin_volumes_Å3": {"K": 20.1, "Zn": 14.8, "O": 19.2}}, "structure": {"cell": {"a": 6.916, "b": 8.788, "c": 10.927, "alpha": 77.59, "beta": 89.22, "gamma": 70.69}, "sites": [["K", "2i", 0.0086, 0.4672, 0.1985], ["K", "2i", 0.1218, 0.9103, 0.6669], ["K", "2i", 0.1273, 0.0838, 0.8836], ["K", "2i", 0.1892, 0.3553, 0.584], ["K", "2i", 0.2784, 0.6565, 0.9869], ["K", "2i", 0.3383, 0.1235, 0.3782], ["K", "2i", 0.395, 0.8652, 0.2057], ["K", "2i", 0.4782, 0.5575, 0.7046], ["Zn", "2i", 0.2137, 0.7196, 0.4399], ["Zn", "2i", 0.3337, 0.2304, 0.0608], ["O", "2i", 0.0586, 0.6794, 0.5806], ["O", "2i", 0.1058, 0.1585, 0.1088], ["O", "2i", 0.142, 0.6875, 0.2828], ["O", "2i", 0.3541, 0.3634, 0.9031], ["O", "2i", 0.4255, 0.8015, 0.4673], ["O", "2i", 0.4425, 0.8343, 0.8179]], "relaxed_in": "r²SCAN", "starting_structure": "a calculated one from the Materials Project"}, "ground_state": {"method": "r²SCAN", "program": "our DFT code", "energy_above_hull_meV_per_atom": 0, "magnetic_order": "none"}, "run_times": {"this_property": ["Our DFT code, r²SCAN single point with Bader charges (32 atoms, 72 k-points): 31 s on 16 vCPUs (AMD EPYC)."]}}